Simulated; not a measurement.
{"formula": "SrMg9Cu3", "space_group": "C2/m", "property": "orbital make-up of the electronic states", "method": {"name": "r²SCAN, with Löwdin's projections of the states", "program": "our DFT code", "known_error": "In our tests on 61 crystals, our DFT code and VASP agreed within 0.05 eV on a centre and 1 point on a share nine times in ten, but another choice of orbitals often changes a share by 10 to 60% of itself, and typically moves a centre by 0.1 eV, or by 0.3 for an early metal's d and 0.7 for a metal's p."}, "notes": ["Our DFT code projects the states on free atoms' orbitals, made orthogonal by Löwdin's method, and our own script averages over energy, so counts and shares are approximate.", "A shell's centre is the mean energy of the middle 80% of its filled states, over all its element's atoms, and its marks are the means around their 10% and 90% points. Its count includes its share of the bonds, so a formally empty shell has one too.", "Energies are from the Fermi level, and states are counted down to −12 eV. A shell may have gaps between its marks, so its centre is a mean and needn't be a level. Weight in a distant band can pull a mark far out, and the centre too.", "Densities of states are of both spins, and are converged to about 5%, except beside narrow peaks and in dips. Those at the Fermi level are averaged over about 0.1 eV, so beside a steep edge they take in its tail.", "The empty d shell of Sr is projected on for the shares, and not for the counts.", "The d shell of Sr is wide enough to take in part of the neighbours' states, so its weight at the Fermi level can be too high."], "caution": "Some of these results are doubtful; see the notes after them.", "values": {"filled_shells": {"Cu 3d": {"electrons_per_atom": 9.9, "centre_eV": -3.0, "lower_mark_eV": -3.5, "upper_mark_eV": -2.4}}, "states_at_the_fermi_level_per_eV_per_atom": 0.45, "mean_states_per_eV_per_atom_in_ranges_from_the_fermi_level": {"−1.5 to 0 eV": 0.41, "−0.3 to 0 eV": 0.45, "0 to 0.3 eV": 0.43, "0 to 1.5 eV": 0.35}, "shares_at_the_fermi_level_percent": {"Sr 4d": 23, "Cu 3d": 4, "the rest": 73}, "states_at_the_fermi_level_per_eV_per_atom_of_its_element": {"Sr 4d": 1.36, "Cu 3d": 0.075}}, "structure": {"cell": {"a": 5.486, "b": 14.381, "c": 7.172, "beta": 108.16}, "sites": [["Sr", "2a", 0, 0, 0], ["Mg", "2c", 0, 0, 0.5], ["Mg", "8j", 0.0859, 0.3864, 0.22], ["Mg", "8j", 0.1426, 0.1827, 0.3314], ["Cu", "2d", 0, 0.5, 0.5], ["Cu", "4e", 0.25, 0.25, 0]], "relaxed_in": "r²SCAN", "starting_structure": "a calculated one from the Alexandria database"}, "ground_state": {"method": "r²SCAN", "program": "our DFT code", "energy_above_hull_meV_per_atom": 58, "magnetic_order": "none"}, "notes_on_the_results": {"notes": ["Within 1.5 eV of the Fermi level the density of states, per eV and atom and averaged over about 0.1 eV, is highest (0.46) at +0.05 eV. Within 1.5 eV of the Fermi level it is lowest (0.26) at +1.20 eV.", "The rest of the states lies in shells that aren't named, such as most elements' outer s, or in no orbital, as between the atoms. At the Fermi level it is so large that the named shells are a poor description. Most metals' empty p shells aren't projected on, so their neighbours' counts and shares take in part of that weight."]}, "run_times": {"this_property": ["Our DFT code, r²SCAN single point with density of states, 2 runs (13 atoms, 245 k-points, 1,960-point k-mesh for the density of states): 70 to 75 s each on 16 vCPUs (AMD EPYC).", "Of these, the runs added for the analysis of the shells (methods run: r²SCAN) used 20 vCPU-minutes.", "Of these, the runs added for the analysis of the Fermi level (methods run: r²SCAN) used 19 vCPU-minutes.", "A calculation may also rest on runs that weren't added for it."]}}